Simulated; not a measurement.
{"formula": "IrAl3", "space_group": "P4_2/mnm", "property": "relaxed structure and formation energy", "method": {"name": "r²SCAN", "program": "our DFT code", "known_error": "On alloys and other crystals with few anions or none in our tests, it missed measured formation enthalpies by 0.05 eV per atom and volumes by 1.5% on average. Its competing phases and elements may have used any of our builds. Put on one zero, their energies agreed within 0.13 meV per atom in nine of ten, but about one magnetic run in fifty ended in another state."}, "notes": ["The values with spin–orbit coupling rest on a further run, with no atom moved. All the others leave it out. In our tests on six compounds, our DFT code and VASP differed by 0.01 eV per atom on average in the coupling's effect on the formation energy.", "The hull is built from a list of measured and predicted phases of these elements, in the same method. Most of those were relaxed by a learned potential and then loosely by DFT, which in a few left the potential's cell as it was.", "In our tests the cohesive energies of 22 transition metals missed by 0.4 eV per atom on average, and a compound carries its elements' errors in proportion.", "The states at the Fermi level are averaged over about 0.1 eV.", "A label such as Al1 counts that element's sites, in the structure's order.", "The formation energy is relative to fcc Ir and fcc Al."], "structure": {"cell": {"a": 6.562, "c": 6.366}, "sites": [["Ir", "4f", 0.1546, 0.1546, 0], ["Al", "4c", 0, 0.5, 0], ["Al", "8j", 0.3597, 0.3597, 0.2376]], "relaxed_in": "r²SCAN", "before_relaxation": {"source": "a guess, made by putting other elements into a known structure and scaling its cell", "space_group": "P4_2/mnm", "cell": {"a": 6.463, "c": 6.555}, "sites": [["Ir", "4f", 0.1603, 0.1603, 0], ["Al", "4c", 0, 0.5, 0], ["Al", "8j", 0.3622, 0.3622, 0.2416]]}}, "values": {"formation_energy_eV_per_atom": -0.609, "energy_above_hull_meV_per_atom": 133, "cohesive_energy_eV_per_atom": 5.08, "band_gap_eV": 0.0, "states_at_fermi_level_per_eV_per_atom": 0.06, "unenhanced_sommerfeld_coefficient_mJ_per_K2_per_mol_of_atoms": 0.14, "density_g_per_cm3": 6.62, "volume_Å3_per_atom": 17.13, "magnetic_order": "none", "formation_energy_with_spin_orbit_eV_per_atom": -0.596, "band_gap_with_spin_orbit_eV": 0.0, "states_at_fermi_level_with_spin_orbit_per_eV_per_atom": 0.06, "dimensions_of_bonding": 3, "is_polar": false, "nearest_neighbours_Å": {"Ir–Al": 2.43}, "neighbours": {"Ir": "8 Al (2 at 2.43, 2 at 2.48 and 4 at 2.56 Å) and 1 Ir at 2.87 Å", "Al1": "2 Ir at 2.48 Å (180° apart) and 10 Al (4 at 2.95, 4 at 3.03 and 2 at 3.18 Å) [distorted cuboctahedron]", "Al2": "3 Ir (1 at 2.43 and 2 at 2.56 Å) and 6 Al (1 at 2.60, 2 at 2.95 and 3 at 3.03 Å)"}, "lowest_mixture_of_other_formulas": [{"formula": "Ir8Al21", "space_group": "I4_1/a", "share_of_atoms": 0.725, "formation_energy_eV_per_atom": -0.795, "structure_is_by_analogy": true}, {"formula": "Ir2Al9", "space_group": "P2_1/c", "share_of_atoms": 0.275, "formation_energy_eV_per_atom": -0.549, "structure_is_from": "the Materials Project"}], "energy_above_that_mixture_meV_per_atom": 118}, "notes_on_the_results": {"notes": ["DFT reaches this structure both by itself and after a learned potential has taken the relaxation's first steps. No distortion of lower symmetry was looked for, except any that an order of spins or orbitals brings, so the crystal may be unstable against one.", "The crystal lies 133 meV per atom above another structure of this formula, one from the Materials Project in space group P6_3/mmc. That structure has a formation energy of −0.742 eV per atom and 15.3 Å³ per atom, and is listed with 8 atoms in its primitive cell. On its own mesh of k-points, that structure's gap is zero in r²SCAN. The Materials Project or the COD lists a sample in that space group.", "No moments survive from a start with parallel spins.", "It has no gap, as the valence and conduction bands overlap, by at least 0.22 eV.", "With spin–orbit coupling it has no gap, as the valence and conduction bands overlap by at least 0.30 eV. Without it there is none, as they overlap by at least 0.22 eV. The two overlaps come from different k-points, so a change in them needn't all be the coupling's."]}, "run_times": {"relaxation_and_ground_state": ["The learned potential PET-MAD, first guess at the structure, which DFT may not use (16 atoms): 16 s on 4 vCPUs (AMD EPYC).", "Our DFT code, r²SCAN single point, 5 runs (16 atoms): from 13 s (128 k-points, light settings) to 28 s (36 k-points, spin-polarised) on 4 vCPUs (Intel Xeon), summing to 95 s.", "Our DFT code, r²SCAN relaxation (16 atoms, 128 k-points, 7 steps): 11 s on 16 vCPUs (Intel Xeon).", "Our DFT code, r²SCAN relaxation, 2 runs (16 atoms): 11 s (48 k-points, 2 steps) and 17 s (36 k-points, 5 steps) on 4 vCPUs (Intel Xeon).", "Our DFT code, r²SCAN single point with band energies, 2 runs (16 atoms, 180 k-points): 6 s (bands at 270 k-points) and 12 s (bands at 97 k-points) on 16 vCPUs.", "Our DFT code, r²SCAN single point with band energies (16 atoms, 180 k-points, bands at 6 k-points): 14 s on 4 vCPUs (Intel Xeon).", "Our DFT code, r²SCAN single point with density of states (16 atoms, 5×5×5 k-mesh, 10×10×10 k-mesh for the density of states): 18 s on 16 vCPUs (Intel Xeon).", "Our DFT code, r²SCAN+SOC single point with density of states (16 atoms, 5×5×5 k-mesh, 10×10×10 k-mesh for the density of states): 43 s on 16 vCPUs (Intel Xeon).", "Our DFT code, r²SCAN+SOC single point with band energies (16 atoms, 5×5×5 k-mesh, bands at 12 k-points): 45 s on 16 vCPUs (Intel Xeon).", "Together these used 46 vCPU-minutes."]}}